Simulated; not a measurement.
{"formula": "BeZnGe2As4", "space_group": "I-42m", "property": "elastic stiffness", "method": {"name": "r²SCAN, from the stresses under strains of about 2% with the atoms relaxed, at 0 K", "program": "dft", "known_error": "In our tests of r²SCAN on semiconductors and insulators without moments, the bulk modulus was typically 6% from the measured one (167 crystals), and the shear modulus 4%, mostly too high (57)."}, "notes": ["The constants are the independent ones, in Voigt's notation, with x along a and y in the plane of a and b.", "The first three moduli are a polycrystal's, as Hill's means of Reuss's and Voigt's bounds, and they give the sound speeds and the Debye temperature. The hydrostatic bulk modulus is a single crystal's, in the limit of zero pressure. The minimum conductivity is Cahill's estimate of what vibrations alone would carry in the same solid fully disordered, at high temperature, and isn't the crystal's.", "An elastically stable crystal can still have unstable vibrations."], "caution": "The crystal's structure or ground state is in some doubt; see the notes after the results.", "structure": {"cell": {"a": 5.536, "c": 10.987}, "sites": [["Be", "2a", 0, 0, 0], ["Zn", "2b", 0, 0, 0.5], ["Ge", "4d", 0, 0.5, 0.25], ["As", "8i", 0.2367, 0.2367, 0.1157]], "relaxed_in": "r²SCAN", "starting_structure": "a calculated one from the Alexandria database"}, "values": {"bulk_modulus_GPa": 73.8, "shear_modulus_GPa": 50.8, "young_modulus_GPa": 124, "poisson_ratio": 0.22, "elastically_stable": true, "elastic_constants_GPa": {"C11": 123, "C12": 48.2, "C13": 50.1, "C33": 120, "C44": 63.3, "C66": 64.0}, "density_g_per_cm3": 5.12, "hydrostatic_bulk_modulus_GPa": 73.8, "bulk_modulus_bounds_GPa": [73.8, 73.8], "shear_modulus_bounds_GPa": [49.0, 52.7], "universal_anisotropy_index": 0.38, "bulk_over_shear_modulus": 1.45, "young_moduli_along_x_y_z_GPa": [95.3, 95.3, 90.9], "linear_compressibilities_along_x_y_z_per_TPa": [4.49, 4.49, 4.58], "longitudinal_sound_speed_km_per_s": 5.26, "transverse_sound_speed_km_per_s": 3.15, "mean_sound_speed_km_per_s": 3.49, "debye_temperature_K": 376, "minimum_lattice_thermal_conductivity_W_per_m_K": 0.84}, "ground_state": {"method": "r²SCAN", "program": "dft", "energy_above_hull_meV_per_atom": 15, "magnetic_order": "none"}, "notes_on_the_results": {"notes": ["The remaining notes are on the crystal's structure and ground state.", "In r²SCAN, a gap as narrow as this crystal's is often half the real one, or less."]}, "run_times": {"this_property": ["r²SCAN relaxation in a fixed cell for the elastic constants (8 atoms, 12×12×12 k-mesh, 5 steps): 36 s on one H100 GPU.", "r²SCAN relaxation in a fixed cell for the elastic constants (8 atoms, 12×12×12 k-mesh, 5 steps): 1.8 min on 16 vCPUs (AMD EPYC).", "r²SCAN relaxation in a fixed cell for the elastic constants, 2 runs (8 atoms, 12×12×12 k-mesh, 5 steps): 7.0 to 7.6 min each on 4 vCPUs (Intel Xeon).", "Together these used 87 vCPU-minutes and 36 s of an H100."]}}